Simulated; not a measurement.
{"formula": "CePaTe4", "space_group": "Imm2", "property": "plasma frequency and Fermi velocity", "method": {"name": "r²SCAN+rVV10", "program": "The DFT code and BoltzTraP2 26.3.1", "known_error": "In our tests on 28 metals, its plasma frequencies missed the measured ones by 13% in the median and were mostly too high, most of all in the magnets Fe and FeSn, at 1.7 and 2.6 times the measured."}, "notes": ["BoltzTraP2 interpolated the bands from 826 irreducible k-points. The sums over the Fermi surface are at 300 K, without spin–orbit coupling. The plasma frequency is Drude's, unscreened. All electrons are taken to have one mean free path λ, which isn't calculated. Correlations that make electrons heavier are left out.", "In reality an actinide's 5f bands are much changed by spin–orbit coupling and by correlation, which are left out, so these figures are only a rough guide wherever those bands reach the Fermi level.", "These are the figures of the magnetic order that is given, and can change much with that order.", "Where Ce's 4f states lie at the Fermi level, their correlation can make the real velocity and plasma frequency far lower.", "The remaining notes are on the crystal's structure and ground state.", "Few compounds of Pa have been made, so a missing competing phase is likelier than usual.", "r²SCAN leaves the 4f electron of trivalent Ce at the Fermi level, which can make an insulator a metal. A partly filled 4f shell has several states in r²SCAN, and a calculation can end in one that is up to 0.1 eV per atom above the lowest.", "A partly filled 5f shell has several states in r²SCAN, and a calculation can end in one that is up to 0.1 eV per atom above the lowest, with another gap and another ranking of the magnetic orders. In our tests, r²SCAN's volumes for metals with moments on uranium, plutonium or americium ran from 6% too small to 15% too large.", "The ground state's moments on protactinium are the spins alone, without the orbital moments that spin–orbit coupling brings. The real moments on protactinium, and their order, may be quite different, and in many such metals they vanish.", "DFT can miss strong correlation in the 5f bands of protactinium, so the real states at the Fermi level may be quite different.", "r²SCAN+rVV10 can give a metal moments that are too large, or that the real one lacks, and can choose the wrong order."], "caution": "Some of these results are doubtful; see the notes after them.", "structure": {"cell": {"a": 4.22, "b": 6.191, "c": 14.406}, "sites": [["Ce", "2a", 0, 0, 0], ["Pa", "2a", 0, 0, 0.2736], ["Te", "2b", 0, 0.5, 0.3361], ["Te", "2b", 0, 0.5, 0.9297], ["Te", "4d", 0, 0.2514, 0.6427]], "relaxed_in": "r²SCAN+rVV10", "starting_structure": "a guess, made by putting other elements into another crystal's structure, and relaxing or resizing it with learned potentials"}, "values": {"plasma_frequency_eV": 2.6, "rms_fermi_velocity_1e5_m_per_s": 6.18, "resistivity_times_mean_free_path_1e-16_ohm_m2": 54.5, "lowest_plasma_frequency_eV": 0.28, "highest_plasma_frequency_eV": 4.45, "resistivity_times_mean_free_path_along_best_axis_1e-16_ohm_m2": 19.6, "resistivity_times_mean_free_path_along_worst_axis_1e-16_ohm_m2": null, "spin_polarisation_of_current_percent": -39}, "ground_state": {"method": "r²SCAN+rVV10", "program": "dft", "energy_above_hull_meV_per_atom": 0, "magnetic_order": "ferromagnetic", "kind_of_order_is_decided_in_this_method": false}, "notes_on_the_results": {"notes": ["The plasma frequency is 4.45 eV along b, 0.67 along a and 0.28 along c, with a root mean square of 2.60.", "The resistivity times λ is 19.6 × 10⁻¹⁶ Ω m² along b, 301 along a and 1300 along c, with a harmonic mean of 54.5. A product of over 999 isn't given as a value, since it is only rough, and the k-mesh's noise can make it far too low.", "The mean plasma frequency is 1.44 eV for the majority spin and 2.17 eV for the minority spin, which add in squares. In these sums the two spins have 0.12 and 0.09 states per eV and atom, with root-mean-square velocities of 4.46 and 8.01 × 10⁵ m/s. With one relaxation time, the current's spin polarisation is 39%, in favour of the minority spin.", "Its free electrons move almost only along one direction. Such a metal often opens a gap by a Peierls distortion, which needs a larger cell or less symmetry than the relaxation allows.", "The remaining notes are on the crystal's structure and ground state.", "The magnetic order is undecided, since an order that lay near or below parallel spins in rougher runs has no final run on this structure."]}, "run_times": {"this_property": ["r²SCAN+rVV10 single point with band energies, 5 runs (6 atoms, 480 k-points, spin-polarised): from 2.3 min (bands at 114 k-points) to 7.9 min (bands at 320 k-points) on 16 vCPUs, summing to 23 min.", "BoltzTraP2, band interpolation and Boltzmann transport, 3 runs (6 atoms, 9 bands): from 6 s (342 irreducible k-points) to 11 s (826 irreducible k-points) on 4 vCPUs (AMD EPYC), summing to 24 s.", "Together these used 6.1 vCPU-hours."]}}